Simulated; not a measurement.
{"conductor": "Mo (bcc)", "boundary": "Σ3 (112)[1-10] symmetric tilt boundary (the coherent twin)", "disorientation_deg": 60.0, "guest": "C", "series": ["The resistance that guests add to the Σ3 (112)[1-10] symmetric tilt boundary of Mo (bcc)", "The resistance that C adds to conductors' grain boundaries"], "method": "Landauer transmission at zero bias between two semi-infinite perfect crystals, from plane-wave PAW DFT in our DFT code, in r²SCAN, PBEsol and LAK (the meta-GGA of Lebeda, Aschebrock and Kümmel), all on one structure. The junction's potential comes from a slab of 40 atoms, with about 15 Å or more of each crystal, k-points that span 38 Å or more, a Gaussian smearing of 0.1 eV and no search for lower electronic states. The program then solved that slab again with Fermi–Dirac occupations at 300 K, on k-points that it chose for an error of 1% in the resistance (616 inequivalent ones in r²SCAN, where the table of runs counts the first run's). Each crystal's potential comes from a bulk run of its own. The plane waves fade out smoothly around 450 eV in r²SCAN, 390 eV in PBEsol and 570 eV in LAK. The conductance per area, G, is averaged over the electrons' energies at 300 K, with the atoms at rest, and is summed over 2,269 inequivalent k-points in r²SCAN, which the program refined. With G₁ and G₂ the perfect crystals' ballistic conductances, the specific resistance is 1/G − (1/G₁ + 1/G₂)/2, a formula that takes the arriving electrons' directions to be randomised. 1 fΩ m² is 10⁻¹⁵ Ω m². Those sizes and methods are of the cell with 8.22 guests per nm². The clean boundary has the same cutoffs, in its own repeat.", "structure_found_by": "The clean boundary is flat, ordered and at 0 K. 3,682 trials on interatomic potentials, ranked by the learned potential PET-MAD, proposed its forms. r²SCAN relaxed the best in a periodic bicrystal, whose boundaries are about 13 Å apart, and this is the lowest that ended soundly, or the simplest that ties with it. It was then set between two perfect crystals at r²SCAN's lattice, which were held at the offset of that bicrystal's grains, and r²SCAN relaxed the 19 Å between them again, in a slab with about 7 Å or more of each. At 1.37 guests per nm², a learned potential proposed the guest's sites, r²SCAN relaxed 8 of them, and the lowest sound one was taken. Each denser cell starts from that site in a smaller repeat, with no new search, so it needn't be the lowest form at its coverage, and whether it would form wasn't calculated. Every cell was relaxed as a bicrystal with guests at one of its two boundaries, whose grains could part and slide, and then between perfect crystals as the clean one was. The guests are an ordered array, and not a random one. The dilute guest had no moment over 0.1 μB, so no cell has spin.", "tests": "On 15 ordered grain boundaries in 11 conductors, 25 Å of each crystal in the slab changed the resistance by at most 0.5%. Relaxing a region about 10 Å thicker around each of those boundaries changed its resistance by at most 2%. As a second code, SIESTA with TBtrans repeated 200 of our smaller ordered boundaries in PBEsol, on the same structures and by the same formula. Of those, 95 had a guest, and 183 were drawn at random. It gave no result on 2 more. Our DFT code's whole resistance differed from SIESTA's by a median 1.3%, and by at most 20%. In seven null tests, in which the guest was the host's own atom in a shaken supercell, the resistance came within 1.5% of the clean boundary's, and our margin for a real change is twice that. Without the refined run, what the guests add in the main method moved by a median 0.2% of the clean boundary's resistance, and by at most 3%, in 51 cells of 19 cases. A null test at copper's coherent twin was then 3.6% off, so without that run the margin is 7% at a boundary that reflects under a tenth.", "lab_check": "We found no usable measurement of what a known amount of an impurity adds to a boundary's resistance. On elemental metals' clean boundaries this method missed its lab check, as in earlier studies, since real polycrystals resisted up to several times as much.", "the_dilute_site": {"about": "In r²SCAN, PBEsol and RPBE, on r²SCAN's structures, scaled to each method's lattice, at a fixed length and at 0 K. A negative energy favours the boundary over the guest's lowest site in the bulk. In 20 tests, twice the area moved such an energy by about 0.04 eV on average (3 to 6% of the mean size), and by 0.2 eV at most. The lab check above isn't of these energies.", "sort": "an added atom", "distance_from_the_boundary's_plane_A": 0.0, "segregation_energy_eV": {"r²SCAN": -1.34, "PBEsol": -1.33, "RPBE": -1.23}}, "by_coverage": [{"guests_per_nm2": 1.37, "guests'_spacing_along_their_rows_and_between_those_A": [8.9, 8.2], "doubts": ["Some of these results are doubtful; see the notes after them."], "results": {"r²SCAN": {"specific_resistance_fOhm_m2": 0.699, "conductance_per_fOhm_m2": 0.6525, "perfect_crystal's_ballistic_conductance_per_fOhm_m2": 1.2, "percent_of_channels_reflected": 45.6, "program's_estimate_of_the_k_sum's_error_in_the_conductance_percent": 0.8}, "PBEsol": {"specific_resistance_fOhm_m2": 0.671, "conductance_per_fOhm_m2": 0.6772, "perfect_crystal's_ballistic_conductance_per_fOhm_m2": 1.24, "percent_of_channels_reflected": 45.4, "program's_estimate_of_the_k_sum's_error_in_the_conductance_percent": 0.7}, "LAK": {"specific_resistance_fOhm_m2": 0.736, "conductance_per_fOhm_m2": 0.6237, "perfect_crystal's_ballistic_conductance_per_fOhm_m2": 1.15, "percent_of_channels_reflected": 45.9, "program's_estimate_of_the_k_sum's_error_in_the_conductance_percent": 0.7}}, "clean_boundary's_specific_resistance_fOhm_m2": {"r²SCAN": 0.653, "PBEsol": 0.642, "LAK": 0.667}, "added_resistance_fOhm_m2": {"r²SCAN": 0.046, "PBEsol": 0.029, "LAK": 0.07}, "added_as_percent_of_the_clean": {"r²SCAN": 7, "PBEsol": 5, "LAK": 10}, "agreement": "All 3 methods with a value have it raise the resistance, by 5% to 10%.", "in_r²SCAN": {"guest's_neighbours_within_1.25_times_its_shortest_bonds_A": {"Mo": [2.05, 2.05, 2.07, 2.07, 2.19, 2.19]}, "widening_over_the_clean_boundary_A": 0.07, "grains'_slide_from_the_start_A": 0.0, "largest_change_in_a_distance_under_3.5_A_from_the_start_A": 0.02, "guest's_Bader_charge_e": -1.56}, "notes_on_the_results": {"doubts": ["In LAK this cell or the clean one lacks the second, refined self-consistent run, so their difference is less sure.", "In the transmission's longer slab r²SCAN leaves a force of 0.12 eV/Å on a relaxed atom."]}}, {"guests_per_nm2": 2.74, "guests'_spacing_along_their_rows_and_between_those_A": [5.2, 7.0], "doubts": ["Some of these results are doubtful; see the notes after them."], "results": {"r²SCAN": {"specific_resistance_fOhm_m2": 0.779, "conductance_per_fOhm_m2": 0.6205, "perfect_crystal's_ballistic_conductance_per_fOhm_m2": 1.2, "percent_of_channels_reflected": 48.3, "program's_estimate_of_the_k_sum's_error_in_the_conductance_percent": 0.7}, "PBEsol": {"specific_resistance_fOhm_m2": 0.735, "conductance_per_fOhm_m2": 0.6485, "perfect_crystal's_ballistic_conductance_per_fOhm_m2": 1.24, "percent_of_channels_reflected": 47.7, "program's_estimate_of_the_k_sum's_error_in_the_conductance_percent": 0.8}, "LAK": {"specific_resistance_fOhm_m2": 0.828, "conductance_per_fOhm_m2": 0.5902, "perfect_crystal's_ballistic_conductance_per_fOhm_m2": 1.15, "percent_of_channels_reflected": 48.9, "program's_estimate_of_the_k_sum's_error_in_the_conductance_percent": 0.7}}, "clean_boundary's_specific_resistance_fOhm_m2": {"r²SCAN": 0.653, "PBEsol": 0.642, "LAK": 0.667}, "added_resistance_fOhm_m2": {"r²SCAN": 0.125, "PBEsol": 0.094, "LAK": 0.161}, "added_as_percent_of_the_clean": {"r²SCAN": 19, "PBEsol": 15, "LAK": 24}, "agreement": "All 3 methods with a value have it raise the resistance, by 15% to 24%.", "in_r²SCAN": {"guest's_neighbours_within_1.25_times_its_shortest_bonds_A": {"Mo": [2.05, 2.05, 2.07, 2.07, 2.17, 2.17]}, "widening_over_the_clean_boundary_A": 0.14, "grains'_slide_from_the_start_A": 0.01, "largest_change_in_a_distance_under_3.5_A_from_the_start_A": 0.29, "guest's_Bader_charge_e": -1.57}, "notes_on_the_results": {"doubts": ["In the transmission's longer slab r²SCAN leaves a force of 0.12 eV/Å on a relaxed atom.", "In LAK: the program didn't reach its target for the k-points."]}}, {"guests_per_nm2": 8.22, "guests'_spacing_along_their_rows_and_between_those_A": [2.7, 4.5], "doubts": ["Some of these results are doubtful; see the notes after them."], "results": {"r²SCAN": {"specific_resistance_fOhm_m2": 1.09, "conductance_per_fOhm_m2": 0.5195, "perfect_crystal's_ballistic_conductance_per_fOhm_m2": 1.2, "percent_of_channels_reflected": 56.6, "program's_estimate_of_the_k_sum's_error_in_the_conductance_percent": 0.7}, "PBEsol": {"specific_resistance_fOhm_m2": 1.02, "conductance_per_fOhm_m2": 0.5461, "perfect_crystal's_ballistic_conductance_per_fOhm_m2": 1.24, "percent_of_channels_reflected": 56.0, "program's_estimate_of_the_k_sum's_error_in_the_conductance_percent": 0.6}, "LAK": {"specific_resistance_fOhm_m2": 1.15, "conductance_per_fOhm_m2": 0.4952, "perfect_crystal's_ballistic_conductance_per_fOhm_m2": 1.15, "percent_of_channels_reflected": 57.0, "program's_estimate_of_the_k_sum's_error_in_the_conductance_percent": 0.6}}, "clean_boundary's_specific_resistance_fOhm_m2": {"r²SCAN": 0.653, "PBEsol": 0.642, "LAK": 0.667}, "added_resistance_fOhm_m2": {"r²SCAN": 0.437, "PBEsol": 0.383, "LAK": 0.484}, "added_as_percent_of_the_clean": {"r²SCAN": 67, "PBEsol": 60, "LAK": 73}, "agreement": "All 3 methods with a value have it raise the resistance, by 60% to 73%.", "in_r²SCAN": {"guest's_neighbours_within_1.25_times_its_shortest_bonds_A": {"Mo": [2.06, 2.06, 2.07, 2.07, 2.23, 2.23]}, "widening_over_the_clean_boundary_A": 0.41, "grains'_slide_from_the_start_A": 0.01, "largest_change_in_a_distance_under_3.5_A_from_the_start_A": 0.2, "guest's_Bader_charge_e": -1.5}, "notes_on_the_results": {"doubts": ["In the transmission's longer slab r²SCAN leaves a force of 0.10 eV/Å on a relaxed atom."]}}], "the_boundary": {"about": "In r²SCAN, for the clean boundary in the periodic bicrystal. A bond joins atoms within 3.8 Å. An atom is disturbed if its neighbours lie, as a root mean square, over a tenth of the shortest bond from their places in either grain.", "lattice_constants_A": [3.151, 3.151, 3.151], "energy_J_m2": 0.627, "excess_volume_A3_per_A2": 0.07, "repeat's_area_A2": 12.2, "the_boundary's_plane_is": "a mirror", "disturbed_atoms_per_nm2": 24.7, "net_bonds_missing_per_nm2": 8.2, "shortest_distances_A": {"bicrystal": {"Mo–Mo": 2.69}, "bulk": {"Mo–Mo": 2.73}}}, "structure_at_8.22_guests_per_nm2": {"guest's_place_among_the_atoms_between_counted_from_0": 8, "repeat_in_the_plane_A": [[4.4559, 0.0, 0.0], [0.0, 2.7287, 0.0]], "lower_crystal": {"fills_the_heights_below_A": 3.256, "vectors_A": [[0.0, 2.7287, 0.0], [-4.4559, 0.0, 0.0], [2.2279, -0.9096, 1.2863]], "atoms_A": [["Mo", -0.004, 1.368, 6.472]]}, "atoms_between_A": [["Mo", -0.004, 0.472, 3.898], ["Mo", 2.224, 2.281, 5.188], ["Mo", -0.004, 1.374, 6.465], ["Mo", 2.224, 0.451, 7.763], ["Mo", -0.004, 2.279, 9.028], ["Mo", 2.224, 1.38, 10.356], ["Mo", -0.004, 0.529, 11.593], ["Mo", 2.224, 1.992, 13.145], ["C", -0.004, 1.884, 13.145], ["Mo", -0.004, 0.529, 14.697], ["Mo", 2.224, 1.38, 15.934], ["Mo", -0.004, 2.28, 17.261], ["Mo", 2.224, 0.452, 18.527], ["Mo", -0.004, 1.375, 19.825], ["Mo", 2.224, 2.282, 21.101], ["Mo", -0.004, 0.473, 22.392]], "upper_crystal": {"fills_the_heights_above_A": 23.034, "vectors_A": [[0.0, -2.7287, 0.0], [4.4559, 0.0, 0.0], [-2.2279, 0.9096, 1.2863]], "atoms_A": [["Mo", -0.004, 1.369, 19.818]]}}, "run_times": ["r²SCAN relaxation between two leads, in our DFT code, 2 runs (25 to 26 atoms): 26 to 55 s each on 16 vCPUs (AMD EPYC).", "r²SCAN relaxation of a bicrystal and its third vector, in our DFT code, 2 runs (120 to 121 atoms): 13 s each on one H200.", "r²SCAN relaxation between two leads, in our DFT code (151 atoms): 22 s on one H200.", "r²SCAN transmission in our DFT code, 3 runs (39 to 235 atoms): 56 to 4,852 s each on one H200.", "PBEsol transmission in our DFT code, 4 runs (39 to 235 atoms): 62 to 3,887 s each on one H200.", "transmission in our DFT code, with no result as it passed its time limit: 7,204 s on one H200.", "LAK transmission in our DFT code, in which at least one calculation stopped for want of memory (235 atoms): 894 s on 32 vCPUs (AMD EPYC).", "LAK transmission in our DFT code, 4 runs (39 to 235 atoms): 70 to 494 s each on one H200.", "r²SCAN relaxation of a bicrystal and its third vector, in our DFT code, 4 runs (20 to 61 atoms): 15 to 157 s each on 16 vCPUs (AMD EPYC).", "r²SCAN relaxation between two leads, in our DFT code (76 atoms): 14 s on one H100.", "r²SCAN transmission in our DFT code (118 atoms): 500 s on one H100."]}